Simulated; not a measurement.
{"step": "cyclo[CCHCHCHCH]* → CHCHCHCHC*", "face": "RuAl(110)", "about": "Part of a network of reactions for the thermal atomic layer deposition of RuAl on itself. The slab was cut from the crystal at rev-vdW-DF2's lattice (a = 2.993 Å), and is 6.3 Å thick, with its lowest 50% of atoms held and Al and Ru outermost. In rev-vdW-DF2 its surface energy is 42% above that of the lowest face that was tried, (100), at chemical potentials midway between those of the film's equilibria with its two neighbouring solids. In rev-vdW-DF2's tests of this slab with Cl, CO and an adatom, a finer k-mesh than the energies' moved an energy of adsorption by up to 0.007 eV (0.4%), a wider cell (where the site was the same) by 0.01 eV (0.6%), and more held layers by 0.05 eV (2.7%), where the percentages are of those energies' mean size. The clean slab has no moment in rev-vdW-DF2, but r²SCAN+rVV10 has a magnetic state that is 1 meV an atom lower, which isn't used.", "method": "Plane-wave PAW DFT in our DFT code. rev-vdW-DF2 made the structures and vibrations, from starts that learned potentials proposed, and r²SCAN+rVV10, optB88-vdW and RPBE are single points on those structures. optB88-vdW is close kin to rev-vdW-DF2, so their agreement shows little, and RPBE has no dispersion, so it binds large fragments too weakly. A star marks what is adsorbed. Each fragment is alone in its cell on a clean face, where a film that grows is crowded and rough. Energies are electronic, with no zero-point energy unless they say so. The slab is Al32Ru32, with its lowest 32 atoms held, in a cell of 1.01 nm² by 22.5 Å, with a dipole correction. Its k-mesh is 2×2 shifted for structures and 3×3 for energies, which are extrapolated from a Gaussian smearing of 0.2 eV. Each energy had a search for lower electronic states. rev-vdW-DF2's also tested for a magnet, and the other methods have spin only where it found one. Wavenumbers are with the slab held still, so by the reduced mass the stretch of a bond to one of its atoms is too low, by up to about half where that atom is much the lighter. Reactants and products are each at their lowest found, and apart, from runs that aren't among those timed here. Atoms count as bonded within 1.22 times the sum of their covalent radii plus 0.1 Å, and hollows of different stacking aren't told apart.", "search": "The learned potential PET-MAD began 18 scans and 40 guesses with the bonds half made, and refined the lowest, which it also tried at 24 other places. Another learned potential climbed from 32 copies of the lowest tops. DFT tried 2 of the lowest paths, and a lower one may exist. Moves between sites and conformers are taken to be faster than the step. One calculator jumped between all these structures, which is the likely cause of any warning on its trajectory's energy.", "known_errors": ["Against 15 barriers of small molecules on Ru, Rh, Ir and NiAl, derived from measurements (three are those of functionals that match molecular beams, one of them RPBE), the mean absolute error was 0.41 eV (46% of the mean size) in rev-vdW-DF2, 0.50 (55%) in r²SCAN+rVV10, 0.35 (39%) in optB88-vdW and 0.16 (18%) in RPBE. On average rev-vdW-DF2 put the 7 from the gas 0.56 eV (77%) too low, the 5 splittings on the surface 0.29 eV (31%) too low and the 3 recombinations 0.28 eV (22%) too high. In rev-vdW-DF2, 29 differences between them of over 0.2 eV (0.87 on average) were 58% off, and 86% had the right sign. So rev-vdW-DF2 missed our pass mark (0.2 eV and 25%, with differences under 50% off and 85% right in sign). RPBE met it. Trends between faces are barely tested. No measured case had a halogen, a precursor or a large ligand, or was on Mo or a silicide.", "A random 162 steps were searched again on PET-MAD alone, about three times as hard and from another seed. In rev-vdW-DF2 its top was over 0.1 eV lower (about 14% of a typical barrier) in 24, and that much higher in 11. Only 10 of the lower ones were converged saddles that lead to the products, and those were at most 0.5 eV lower.", "As a test of the program alone, VASP made r²SCAN+rVV10 single points on the same structures for 1099 steps of smaller fragments without spin. Its barriers differed from our DFT code's by a mean 0.004 eV (0.6% of their mean size), and by at most 0.03."], "outcome": "The top is a saddle that was converged on DFT's forces, with a negative curvature along its mode. DFT relaxations from its two sides gave the structures before and after it. Those could stop at 0.05 eV/Å, so either may be a shelf and no true minimum.", "top_above_the_reactants_eV": {"rev-vdW-DF2": 0.54, "r²SCAN+rVV10": 0.51, "optB88-vdW": 0.58, "RPBE": 0.73, "range": "0.22 eV, 37% of their mean size (0.07 eV without RPBE)"}, "reaction_energy_eV": {"rev-vdW-DF2": -0.31, "r²SCAN+rVV10": -0.28, "optB88-vdW": -0.36, "RPBE": -0.33, "range": "0.08 eV, 25% of their mean size (0.08 eV without RPBE)", "signs": "agree"}, "rates": {"about": "By transition-state theory, at kT/h over the highest in free energy of the top and the two sides, with no tunnelling, diffusion or count of equivalent paths. Where two fragments meet, a constant is per site, and is to be multiplied by both coverages. The adsorbate's atoms vibrate harmonically on a rigid slab, with imaginary modes and those under 50 cm⁻¹ raised to that, which understates the entropy of what is loosely bound.", "°C": [200, 300, 400], "forward": {"rev-vdW-DF2_zero_point_change_to_the_top_eV": -0.12, "rev-vdW-DF2_prefactor_over_the_top_at_300_°C_per_s": "5.2e+12", "log10_rate_constant_per_s": {"rev-vdW-DF2": [8.1, 9.0, 9.6], "r²SCAN+rVV10": [8.4, 9.2, 9.8], "optB88-vdW": [7.7, 8.7, 9.3], "RPBE": [6.0, 7.3, 8.1], "range": [2.4, 1.9, 1.7], "range_without_RPBE": [0.7, 0.5, 0.5]}}, "backward": {"rev-vdW-DF2_zero_point_change_to_the_top_eV": 0.01, "rev-vdW-DF2_prefactor_over_the_top_at_300_°C_per_s": "1.4e+12", "log10_rate_constant_per_s": {"rev-vdW-DF2": [3.0, 4.6, 5.7], "r²SCAN+rVV10": [3.6, 5.1, 6.2], "optB88-vdW": [2.1, 3.9, 5.1], "RPBE": [0.7, 2.7, 4.1], "range": [2.9, 2.4, 2.1], "range_without_RPBE": [1.5, 1.2, 1.1]}}}, "in_rev-vdW-DF2": {"apart": {"cyclo[CCHCHCHCH]*": "C to 2 Ru; C to 1 Ru (×4)", "CHCHCHCHC*": "C to 1 Al and 2 Ru (×2); H to 1 Ru"}, "along_the_path": {"before": {"eV_against_the_top_on_the_structures_mesh": -0.13, "parting_C1–C2_Å": 1.65, "bonded": "C to 1 Al and 2 Ru; C to 1 Al and 1 Ru (×3); C to 1 Ru"}, "top": {"eV_against_the_top_on_the_structures_mesh": 0.0, "parting_C1–C2_Å": 2.09, "bonded": "C to 1 Al and 2 Ru; C to 1 Al and 1 Ru (×3); C to 1 Ru"}, "after": {"eV_against_the_top_on_the_structures_mesh": -0.56, "parting_C1–C2_Å": 3.27, "bonded": "C to 1 Al and 2 Ru (×2); C to 1 Ru (×2); C to 1 Al and 1 Ru"}}, "at_the_top": {"bonds_to_the_slab_Å": {"C1–Ru(s)": [2.02, 2.2], "C1–Al(s)": [2.04], "C2–Al(s)": [2.02], "C2–Ru(s)": [2.21], "C4–Ru(s)": [2.25], "C4–Al(s)": [2.45], "C6–Ru(s)": [2.35], "C6–Al(s)": [2.41], "C8–Ru(s)": [2.11]}, "own_bonds_Å": {"C2–H3": 1.1, "C2–C4": 1.44, "C4–H5": 1.1, "C4–C6": 1.53, "C6–H7": 1.09, "C1–C8": 1.44, "C6–C8": 1.44, "C8–H9": 1.09}, "bader_charge_e": -1.57, "bader_charges_e": {"C1": -0.66, "C2": -0.58, "H3": 0.06, "C4": -0.22, "H5": 0.05, "C6": -0.25, "H7": 0.04, "C8": -0.08, "H9": 0.07}, "work_function_eV": {"clean": 4.91, "with_it": 4.37}, "d_band_centre_of_the_bonded_atoms_when_clean_eV": -0.83, "largest_move_of_a_slab_atom_Å": 0.29, "wavenumbers_cm-1": "196i 160 228 279 289 412 449 534 541 585 711 762 782 820 846 904 997 1036 1110 1128 1207 1289 1303 2963 3005 3042 3071", "structure_Å": "C1 0.00 0.00 1.32; C2 1.91 -0.83 1.55; H3 1.81 -1.67 2.25; C4 2.60 0.38 1.92; H5 3.34 0.37 2.73; C6 1.63 1.56 2.02; H7 1.98 2.44 2.58; C8 0.25 1.16 2.14; H9 -0.47 1.61 2.83; Al(s) 1.06 -0.68 -0.28; Ru(s) -1.48 -0.63 0.10; Ru(s) 0.25 1.84 0.14; Ru(s) 3.59 -0.58 0.14; Al(s) 2.85 1.85 -0.04"}}, "run_times": ["a search for a fragment's poses with the learned potential PET-MAD (73 atoms): 435 s on 16 vCPUs (AMD EPYC).", "a search for a step's saddles with the learned potential PET-MAD (73 atoms): 581 s on 16 vCPUs (Intel Xeon).", "rev-vdW-DF2 search for a saddle and its ends in our DFT code, with the learned potential PET-MAD choosing the steps (73 atoms): 414 s on 16 vCPUs (AMD EPYC).", "rev-vdW-DF2 relaxation of a slab in our DFT code (64 atoms): 22 s on 16 vCPUs (AMD EPYC).", "rev-vdW-DF2 single point on a slab in our DFT code, with a search for lower electronic states, 3 runs (64 to 73 atoms): 40 to 566 s each on 16 vCPUs (AMD EPYC, Intel Xeon).", "r²SCAN+rVV10 single point on a slab in our DFT code, with a search for lower electronic states, 2 runs (64 to 73 atoms): 60 to 145 s each on 16 vCPUs (AMD EPYC, Intel Xeon).", "optB88-vdW single point on a slab in our DFT code, with a search for lower electronic states, 2 runs (64 to 73 atoms): 36 to 61 s each on 16 vCPUs (AMD EPYC, Intel Xeon).", "RPBE single point on a slab in our DFT code, with a search for lower electronic states, 2 runs (64 to 73 atoms): 22 to 40 s each on 16 vCPUs (AMD EPYC, Intel Xeon).", "searches for saddles and their ends with a learned potential, and not DFT (73 atoms): 5 s on one shared H100.", "rev-vdW-DF2 force constants of an adsorbate by finite differences in our DFT code, 2 runs (73 atoms): 359 to 888 s each on 16 vCPUs (Intel Xeon)."]}